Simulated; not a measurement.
{"formula": "Rb2NbCl6", "space_group": "I4/mmm", "property": "infrared spectrum", "method": {"name": "r²SCAN+rVV10, from the harmonic vibrations at Γ and the Born charges, with those charges from Berry phases, and with the electronic permittivity in HSE06", "program": "dft", "known_error": "In our tests of r²SCAN on 200 measured infrared and Raman lines of 41 crystals, half of the frequencies were within 1.6% and nine in ten within 7%, soft ones worst, but no intensity was compared with a measurement; none of those tests was on a magnet."}, "notes": ["In our tests HSE06's electronic permittivity was 5% below the measured one in MnO, and 7 to 25% below PBEsol+U's in four oxides.", "By symmetry, the optical modes are 2A1g + 2B1g + B2g + 3Eg, seen in Raman spectra alone; 3A2u + 4Eu, seen in infrared spectra alone; and A2g + B1u, seen in neither.", "Only a few kinds of bond are examined in naming a mode's motion, so it may also stretch others.", "The magnetic order has less symmetry than the atoms, and the modes are averaged over its domains, so any splitting that it causes is left out.", "The lines are at their harmonic, transverse frequencies, and a negative one is imaginary. Stability away from Γ wasn't calculated. Intensities are areas, averaged over directions and for a mole of the formula as it's written. A relative one has the largest as 100, and is null where symmetry forbids the line. Brackets give the direction of the field that is absorbed. Only the main shares of the kinetic energy are given.", "The remaining notes are on the crystal's structure and ground state.", "Without a U, the gap in r²SCAN+rVV10 of a compound with moments on an open d shell can be several times too narrow.", "r²SCAN+rVV10 can choose the wrong magnetic order, or give one to a crystal that really has none."], "structure": {"cell": {"a": 7.217, "c": 9.487}, "sites": [["Rb", "4d", 0, 0.5, 0.25], ["Nb", "2a", 0, 0, 0], ["Cl", "4e", 0, 0, 0.2507], ["Cl", "8h", 0.2393, 0.2393, 0]], "relaxed_in": "r²SCAN+rVV10", "starting_structure": "a calculated one from the Materials Project"}, "values": {"infrared_active_lines": 7, "strongest_line_cm-1": null, "as_calculated_for_the_unstable_structure": {"strongest_line_cm-1": 309, "its_intensity_km_per_mol": 638, "total_intensity_km_per_mol": 1435, "highest_polar_longitudinal_frequency_cm-1": 381, "lines": [{"frequency_cm-1": -64, "symmetry": "Eg", "relative_intensity": null, "raman_active": true, "kinetic_energy": "Cl 79%, Rb 21%", "motion": "bends NbCl₆ groups"}, {"frequency_cm-1": 29, "symmetry": "Eg", "relative_intensity": null, "raman_active": true, "kinetic_energy": "Cl 94%", "motion": "turns NbCl₆ groups"}, {"frequency_cm-1": 56, "symmetry": "A2g", "relative_intensity": null, "raman_active": false, "kinetic_energy": "Cl 100%", "motion": "turns NbCl₆ groups"}, {"frequency_cm-1": 65, "symmetry": "B1g", "relative_intensity": null, "raman_active": true, "kinetic_energy": "Rb 98%"}, {"frequency_cm-1": 68, "symmetry": "Eu (⊥ c)", "relative_intensity": 17, "raman_active": false, "kinetic_energy": "Rb 62%, Cl 27%"}, {"frequency_cm-1": 72, "symmetry": "A2u (∥ c)", "relative_intensity": 6, "raman_active": false, "kinetic_energy": "Rb 63%, Cl 20%, Nb 17%"}, {"frequency_cm-1": 77, "symmetry": "Eg", "relative_intensity": null, "raman_active": true, "kinetic_energy": "Rb 73%, Cl 27%"}, {"frequency_cm-1": 106, "symmetry": "B1u", "relative_intensity": null, "raman_active": false, "kinetic_energy": "Cl 100%", "motion": "bends NbCl₆ groups"}, {"frequency_cm-1": 108, "symmetry": "Eu (⊥ c)", "relative_intensity": 0, "raman_active": false, "kinetic_energy": "Cl 94%", "motion": "bends NbCl₆ groups"}, {"frequency_cm-1": 153, "symmetry": "B1g", "relative_intensity": null, "raman_active": true, "kinetic_energy": "Cl 98%", "motion": "bends NbCl₆ groups"}, {"frequency_cm-1": 153, "symmetry": "A2u (∥ c)", "relative_intensity": 20, "raman_active": false, "kinetic_energy": "Cl 69%, Nb 30%", "motion": "bends NbCl₆ groups"}, {"frequency_cm-1": 168, "symmetry": "Eu (⊥ c)", "relative_intensity": 15, "raman_active": false, "kinetic_energy": "Cl 72%, Nb 27%", "motion": "bends NbCl₆ groups"}, {"frequency_cm-1": 263, "symmetry": "A1g", "relative_intensity": null, "raman_active": true, "kinetic_energy": "Cl 100%", "motion": "stretches Nb–Cl antisymmetrically"}, {"frequency_cm-1": 269, "symmetry": "B2g", "relative_intensity": null, "raman_active": true, "kinetic_energy": "Cl 100%", "motion": "stretches Nb–Cl antisymmetrically"}, {"frequency_cm-1": 309, "symmetry": "Eu (⊥ c)", "relative_intensity": 100, "raman_active": false, "kinetic_energy": "Cl 62%, Nb 38%", "motion": "stretches Nb–Cl antisymmetrically"}, {"frequency_cm-1": 338, "symmetry": "A2u (∥ c)", "relative_intensity": 67, "raman_active": false, "kinetic_energy": "Cl 66%, Nb 34%", "motion": "stretches Nb–Cl antisymmetrically"}, {"frequency_cm-1": 343, "symmetry": "A1g", "relative_intensity": null, "raman_active": true, "kinetic_energy": "Cl 100%", "motion": "stretches Nb–Cl symmetrically"}]}}, "ground_state": {"method": "r²SCAN+rVV10", "program": "dft", "energy_above_hull_meV_per_atom": 0, "magnetic_order": "antiferromagnetic"}, "notes_on_the_results": {"notes": ["No line or strength counts as a value, since the structure is unstable.", "The Born charges, as means over directions and each element's atoms, are 1.25 for Rb, 4.16 for Nb and −1.11 for Cl. A line's dipole needn't follow from the mean Born charges, since their principal values run from −2.06 to −0.64 for Cl.", "An imaginary frequency means that in r²SCAN+rVV10 the crystal would distort along that vibration. Moving the atoms along the vibration at 64i cm⁻¹ would lower the space group to C2/m, or further, depending on how its components are combined."]}, "run_times": {"this_property": ["r²SCAN+rVV10 finite-difference Γ-point phonons with their ground state (18 atoms, 72 k-points, spin-polarised): 8.6 min on 16 vCPUs (AMD EPYC).", "r²SCAN+rVV10 single point with Berry-phase polarisation, 14 runs (18 atoms, 144 k-points, spin-polarised): 14 s to 2.8 min each on 16 vCPUs (AMD EPYC), summing to 16 min.", "HSE06 single point (18 atoms, 32 k-points, spin-polarised): 47 s on 16 vCPUs (AMD EPYC).", "HSE06 DFPT permittivity and Born charges with their ground state (18 atoms, 32 k-points, further k-points of its own for the field's response, spin-polarised): 5.9 min on 32 vCPUs (AMD EPYC).", "Together these used 10 vCPU-hours."]}}